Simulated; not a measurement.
{"formula": "YPd6Ge4", "space_group": "P-6m2", "property": "orbital make-up of the electronic states", "method": {"name": "r²SCAN, with Löwdin's projections of the states", "program": "our DFT code", "known_error": "In our tests on 61 crystals, our DFT code and VASP agreed within 0.05 eV on a centre and 1 point on a share nine times in ten, but another choice of orbitals often changes a share by 10 to 60% of itself, and typically moves a centre by 0.1 eV, or by 0.3 for an early metal's d and 0.7 for a metal's p."}, "notes": ["Our DFT code projects the states on free atoms' orbitals, made orthogonal by Löwdin's method, and our own script averages over energy, so counts and shares are approximate.", "A shell's centre is the mean energy of the middle 80% of its filled states, over all its element's atoms, and its marks are the means around their 10% and 90% points. Its count includes its share of the bonds, so a formally empty shell has one too.", "Energies are from the Fermi level, and states are counted down to −12 eV, or −17 for Y 4d, Ge 4s and Ge 4p. A shell may have gaps between its marks, so its centre is a mean and needn't be a level. Weight in a distant band can pull a mark far out, and the centre too.", "Densities of states are of both spins, and are converged to about 5%, except beside narrow peaks and in dips. Those at the Fermi level are averaged over about 0.1 eV, so beside a steep edge they take in its tail.", "The rest of the states lies in shells that aren't named, such as most elements' outer s, or in no orbital, as between the atoms. Most metals' empty p shells aren't projected on, so their neighbours' counts and shares take in part of that weight.", "The d shell of Y is wide enough to take in part of the neighbours' states, so its weight in the filled states and at the Fermi level can be too high."], "structure": {"cell": {"a": 7.319, "c": 3.872}, "sites": [["Y", "1a", 0, 0, 0], ["Pd", "3j", 0.5353, 0.4647, 0], ["Pd", "3k", 0.1984, 0.8016, 0.5], ["Ge", "1c", "1/3", "2/3", 0], ["Ge", "3k", 0.8109, 0.1891, 0.5]], "relaxed_in": "r²SCAN", "starting_structure": "a calculated one from the Alexandria database"}, "values": {"filled_shells": {"Y 4d": {"electrons_per_atom": 2.1, "centre_eV": -2.87, "lower_mark_eV": -8.0, "upper_mark_eV": -0.4}, "Pd 4d": {"electrons_per_atom": 9.3, "centre_eV": -3.8, "lower_mark_eV": -5.6, "upper_mark_eV": -2.1}, "Ge 4s": {"electrons_per_atom": 1.4, "centre_eV": -9.45, "lower_mark_eV": -11.0, "upper_mark_eV": -2.9}, "Ge 4p": {"electrons_per_atom": 2.8, "centre_eV": -4.05, "lower_mark_eV": -6.4, "upper_mark_eV": -0.8}}, "states_at_the_fermi_level_per_eV_per_atom": 0.38, "mean_states_per_eV_per_atom_in_ranges_from_the_fermi_level": {"−1.5 to 0 eV": 0.36, "−0.3 to 0 eV": 0.32, "0 to 0.3 eV": 0.51, "0 to 1.5 eV": 0.38}, "shares_at_the_fermi_level_percent": {"Ge 4p": 37, "Pd 4d": 34, "Y 4d": 18, "Ge 4s": 4, "the rest": 7}, "states_at_the_fermi_level_per_eV_per_atom_of_its_element": {"Y 4d": 0.75, "Pd 4d": 0.24, "Ge 4s": 0.042, "Ge 4p": 0.39}}, "ground_state": {"method": "r²SCAN", "program": "our DFT code", "energy_above_hull_meV_per_atom": 0, "magnetic_order": "none"}, "notes_on_the_results": {"notes": ["Within 1.5 eV of the Fermi level the density of states, per eV and atom and averaged over about 0.1 eV, is highest (0.55) at +0.15 eV. Within 1.5 eV of the Fermi level it is lowest (0.27) at +0.75 eV."]}, "run_times": {"this_property": ["Our DFT code, r²SCAN single point with density of states (11 atoms, 324 k-points, 2,057-point k-mesh for the density of states): 34 s on 16 vCPUs (AMD EPYC)."]}}